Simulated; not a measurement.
{"formula": "TiO2", "space_group": "Pbca", "property": "Seebeck coefficient against doping and temperature", "of": {"carriers": "holes"}, "method": {"name": "Boltzmann equation at a constant relaxation time, on r²SCAN's bands with spin–orbit coupling", "program": "The DFT code and BoltzTraP2 26.3.1", "known_error": "In our only tests with gaps over 1 eV in r²SCAN, on three oxides and TiCoSb, whose gaps reach 2.2 eV, it fell short of all 14 measured coefficients, typically by a third. Our checks add no k-points between the lines that a note describes, so a value can occasionally be off by several times what they show, above all where many bands cross near an edge, as in a supercell."}, "notes": ["Each mass is that of one parabolic band with as many holes and the same conductivity or Seebeck coefficient.", "The values without an axis are for grains of all orientations side by side.", "While one sign of carrier conducts, the coefficient depends on how the relaxation time changes with energy, and not on its length. The second set of values has scattering in proportion to the density of states, which in doped crystals missed measurements by more, nearly always falling short, and sometimes had the wrong sign.", "Doping only moves the Fermi level in the static crystal's bands, which is crude at 10²¹ per cm³. Phonon drag and polarons are left out, and whether the crystal can be so doped or so heated isn't calculated.", "The remaining notes are on the crystal's structure and ground state.", "The gap in r²SCAN is typically 20 to 30% too narrow, by our tests."], "caution": "Some of these results are doubtful; see the notes after them.", "values": {"net_doping_per_cm3": [1e+18, 1e+19, 1e+20, 1e+21], "seebeck_coefficient_microvolt_per_K": {"300 K": [569, 372, 196, 116], "600 K": [736, 538, 347, 189], "900 K": [812, 614, 418, 233]}, "seebeck_coefficient_with_scattering_by_density_of_states_microvolt_per_K": {"300 K": [496, 299, 115, -10], "600 K": [608, 410, 217, 64], "900 K": [690, 492, 296, 125]}, "seebeck_coefficient_by_axis_microvolt_per_K": {"a": {"300 K": [556, 359, 179, 92], "600 K": [698, 501, 309, 153], "900 K": [774, 576, 380, 198]}, "b": {"300 K": [565, 369, 191, null], "600 K": [724, 526, 335, null], "900 K": [null, null, null, null]}, "c": {"300 K": [581, 386, 212, 136], "600 K": [762, 564, 373, 208], "900 K": [830, 632, 434, 245]}}, "conductivity_over_relaxation_time_1e18_per_ohm_m_s": {"300 K": [0.016, 0.16, 1.5, 11], "600 K": [0.012, 0.12, 1.1, 9.8], "900 K": [0.0094, 0.094, 0.93, 8.6]}, "conductivity_over_relaxation_time_by_axis_1e18_per_ohm_m_s": {"a": {"300 K": [0.014, 0.13, 1.2, 6.9], "600 K": [0.0079, 0.079, 0.75, 5.6], "900 K": [0.0053, 0.053, 0.51, 4.4]}, "b": {"300 K": [0.017, 0.17, 1.6, 10], "600 K": [0.011, 0.11, 1.1, null], "900 K": [null, null, null, null]}, "c": {"300 K": [0.019, 0.19, 1.8, 16], "600 K": [0.016, 0.16, 1.6, 15], "900 K": [0.014, 0.14, 1.4, 14]}}, "fermi_level_below_the_valence_band_top_eV": {"300 K": [-0.1, -0.04, 0.03, 0.14], "600 K": [-0.29, -0.17, -0.05, 0.1], "900 K": [-0.51, -0.33, -0.15, 0.04]}, "conductivity_mass_in_electron_masses": {"300 K": [1.7, 1.7, 1.8, 2.6], "600 K": [2.4, 2.4, 2.5, 2.9], "900 K": [3.0, 3.0, 3.0, 3.3]}, "seebeck_mass_in_electron_masses": {"300 K": [1.8, 1.8, 2.0, 4.3], "600 K": [3.3, 3.3, 3.4, 4.4], "900 K": [3.9, 3.9, 4.0, 4.2]}, "highest_power_factor_over_relaxation_time_1e10_W_per_m_K2_s": {"300 K": 15, "600 K": 35, "900 K": 47}, "doping_at_that_power_factor_per_cm3": {"300 K": 1e+21, "600 K": 1e+21, "900 K": 1e+21}, "seebeck_coefficient_at_that_power_factor_microvolt_per_K": {"300 K": 116, "600 K": 189, "900 K": 233}, "gap_of_these_bands_eV": 2.74}, "structure": {"cell": {"a": 5.135, "b": 9.189, "c": 5.454}, "sites": [["Ti", "8c", 0.1382, 0.129, 0.0944], ["O", "8c", 0.0353, 0.7302, 0.11], ["O", "8c", 0.1829, 0.5103, 0.3511]], "relaxed_in": "r²SCAN", "starting_structure": "a measured one from the Crystallography Open Database"}, "ground_state": {"method": "r²SCAN", "program": "dft", "energy_above_hull_meV_per_atom": 0, "magnetic_order": "none"}, "notes_on_the_results": {"notes": ["The bands have a gap of 2.74 eV, against a gap of 2.74 eV without spin–orbit coupling.", "Within 0.3 eV of their top, the valence bands have maxima at Γ (one valley), at a point near k = (0.35, 0, 0) (2 valleys, 0.12 eV lower), at a point near k = (0.19, 0.19, 0) (2 valleys, 0.15 eV lower), at a point near k = (0.03, 0.38, 0) (2 valleys, 0.18 eV lower) and further off at other points. Here k is in the reciprocal axes of the conventional cell. Valleys with a barrier of under 15 meV between them count as one. Where two bands cross, the interpolation can make the crossing look like a valley.", "The sums count the calculated bands' states within 1.2 eV of the band edges, with BoltzTraP2's limit on the Fermi function's argument (fd._FD_XMAX) set to 60. For the second set, our script finds the mean squared velocity at each energy in bins of 0.005 meV, on up to eight randomly shifted k-meshes.", "BoltzTraP2 interpolated the bands from 338 k-points that symmetry leaves distinct, and misses further points near the edges by about 1 meV. The crystal's lattice planes lie up to 9.2 Å apart, so each k-point near a band edge was put on a line of 12 across the zone, at right angles to those planes. As a check, the sums were repeated with lines of half as many, and with a Fourier series that is smoother from one line to the next, each time with other random shifts. That changes the given tables of Seebeck coefficients and conductivities by 5% or less, with a coefficient's size taken as at least 86 μV/K and at most 500. Any that it changes by over 5%, or doesn't give, is null, as is an axis's coefficient wherever its conductivity is. So is any mass or power factor that rests on one, or itself changes by over 10%, or whose best doping isn't settled.", "The highest power factor is sought among the dopings of 10¹⁷ to 10²¹ per cm³ that give the coefficient the carriers' own sign, and leave the Fermi level within 0.5 eV of the gap. At 300, 600 and 900 K it is still rising at one of those limits."]}, "run_times": {"this_property": ["r²SCAN+SOC single point with band energies, 5 runs (24 atoms, 36 k-points): from 21 s (bands at 36 k-points) to 98 s (bands at 103 k-points) on 16 vCPUs, summing to 3.8 min.", "BoltzTraP2, band interpolation and Boltzmann transport, 3 runs (24 atoms, 28 bands): from 33 s (338 irreducible k-points) to 38 s (213 irreducible k-points) on 4 vCPUs (AMD EPYC), summing to 1.8 min.", "BoltzTraP2, band interpolation and search for valleys (24 atoms, 28 bands, 138 irreducible k-points): 3 s on 4 vCPUs (AMD EPYC).", "Together these used 67 vCPU-minutes."]}}